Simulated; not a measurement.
{"formula": "PtAs2", "space_group": "Pa-3", "property": "the elastic constants, and the bulk, shear and Young's moduli", "method": {"name": "small strains, starting from the crystal as relaxed in optB86b-vdW", "program": "VASP 6.6.1", "run_in": "optB86b-vdW", "as_run": ["VASP strained the relaxed crystal, in optB86b-vdW."], "in_general": "The cell is strained slightly along each independent direction, its atoms are relaxed, and the elastic constants are read from the stresses, in the ground state's own method and magnetic order. The moduli are Hill's means for a dense polycrystal at 0 K. They say how a perfect crystal gives at first, and nothing of when it yields or breaks. Our DFT code, VASP or ABINIT gives the forces and stresses, and our own scripts fit the constants to them. Outside our DFT code they also relax the atoms, and they correct VASP's stress for its cutoff."}, "notes": ["VASP strained the relaxed crystal, in optB86b-vdW."], "values": {"bulk_modulus_in_GPa": 144, "shear_modulus_in_GPa": 87, "Young's_modulus_in_GPa": 218}, "structure": {"cell": {"a": 6.025}, "sites": [["Pt", "4a", 0, 0, 0], ["As", "8c", 0.3835, 0.3835, 0.3835]], "relaxed_in": "optB86b-vdW", "starting_structure": "a measured one from the Crystallography Open Database"}, "notes_on_the_results": {"notes": ["Elastic constants in GPa (atoms relaxed under strains of about 1%): C₁₁ = 305, C₁₂ = 63.3, C₄₄ = 70.1.", "A polycrystal, by Hill's mean: bulk modulus 144 GPa, shear modulus 87.3 GPa, Young's modulus 218 GPa, Poisson's ratio 0.25."]}, "run_times": {"this_calculation": ["The learned potential PET-OMat, finite-difference Hessian to precondition DFT's relaxation, 2 runs (12 atoms): 13 to 14 s each on 4 vCPUs (AMD EPYC).", "VASP, optB86b-vdW relaxation in a fixed cell for the elastic constants, 2 runs (12 atoms, 10×10×10 k-mesh, 3 steps): 33 to 34 min each on 16 vCPUs (AMD EPYC).", "Together these used 18 vCPU-hours."]}}